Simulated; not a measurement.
{"material": "amorphous Si₃₉Se₅₀Te₁₁", "nominal_atomic_percent": {"Se": 50.0, "Si": 39.0, "Te": 11.0}, "how_its_cells_were_made": "A learned potential (a NEP) cooled 6 melts of about 100 atoms (starting temperature 1200 K) at 0.7 K/ps, under 0.3 GPa, and another, PET-MAD, annealed them. VASP, in r²SCAN+rVV10 without spin, then relaxed each glass's atoms and volume at 0 K. The melts were cooled under a load, which was chosen to bring six trial glasses near their measured densities. So fast a quench leaves more disorder than a real glass has, and the composition may really crystallise or unmix.", "cell": "Number 3 of 6. One cell's values scatter about the glass's.", "atoms_in_the_cell": {"Se": 50, "Si": 39, "Te": 11}, "structure": {"method": "A learned potential's quench, last relaxed in r²SCAN+rVV10 by our DFT code.", "cubic_cell_side_angstrom": 14.534, "positions_angstrom": {"Se": [[3.44, 9.11, 12.2], [11.57, 8.79, 12.09], [7.25, 5.08, 3.25], [8.52, 13.78, 13.73], [7.3, 10.38, 8.74], [13.62, 7.28, 9.15], [5.71, 5.49, 6.78], [4.87, 0.37, 14.34], [5.5, 11.89, 5.57], [9.07, 4.29, 6.64], [7.5, 0.8, 3.99], [4.47, 9.33, 1.09], [2.16, 12.09, 14.42], [6.96, 1.03, 11.16], [13.83, 8.98, 2.91], [4.61, 7.92, 4.25], [11.08, 1.08, 11.11], [7.47, 11.36, 2.05], [2.67, 11.17, 8.42], [8.14, 9.89, 13.23], [3.68, 14.41, 7.3], [10.63, 10.53, 4.09], [1.46, 8.04, 6.59], [9.27, 7.12, 9.4], [13.91, 11.01, 6.01], [10.67, 1.28, 6.0], [10.47, 12.29, 11.33], [7.2, 1.27, 7.51], [10.79, 2.57, 14.47], [10.34, 0.09, 2.29], [14.25, 5.65, 2.99], [1.8, 5.64, 12.14], [13.61, 12.57, 2.53], [2.68, 2.95, 5.25], [8.66, 3.81, 10.12], [0.48, 14.3, 5.68], [3.73, 14.48, 3.46], [0.76, 8.64, 14.33], [10.82, 11.25, 0.54], [13.6, 3.37, 5.97], [0.93, 2.07, 8.51], [3.19, 0.65, 10.95], [11.36, 10.04, 8.43], [4.64, 3.17, 9.05], [12.98, 14.02, 13.92], [8.64, 12.66, 6.4], [11.06, 3.76, 3.36], [12.57, 13.44, 8.6], [8.19, 8.24, 5.24], [12.19, 4.03, 9.14]], "Si": [[10.6, 6.83, 11.33], [2.72, 9.87, 14.24], [4.4, 12.67, 14.32], [10.63, 12.42, 5.4], [5.69, 8.98, 7.8], [12.18, 11.63, 9.97], [13.3, 3.7, 3.72], [4.93, 2.25, 11.2], [0.46, 8.69, 10.3], [9.14, 9.35, 9.56], [11.34, 14.4, 4.38], [6.4, 14.13, 12.79], [10.65, 3.33, 10.74], [12.08, 11.87, 7.08], [12.54, 7.14, 3.49], [12.65, 5.71, 10.56], [5.2, 11.46, 1.63], [6.13, 7.58, 5.96], [4.21, 12.24, 3.69], [8.59, 11.69, 0.07], [14.13, 4.98, 12.25], [10.33, 5.2, 5.01], [13.62, 0.07, 3.92], [1.48, 7.9, 12.27], [11.73, 13.24, 1.13], [4.22, 10.51, 6.86], [8.9, 6.56, 3.84], [12.21, 1.51, 13.04], [2.18, 8.93, 8.63], [3.07, 9.17, 5.39], [8.56, 0.37, 5.96], [10.93, 4.36, 13.01], [7.09, 4.27, 5.42], [4.06, 1.14, 5.43], [9.8, 10.14, 11.67], [3.12, 1.49, 8.87], [0.85, 2.0, 6.24], [12.87, 10.7, 4.01], [6.29, 2.02, 5.53]], "Te": [[2.1, 10.86, 3.79], [14.24, 1.87, 2.27], [12.76, 5.8, 14.14], [12.02, 6.82, 5.93], [5.31, 11.99, 12.09], [14.51, 2.48, 12.52], [4.91, 3.8, 12.98], [4.25, 7.55, 9.26], [9.0, 5.96, 13.1], [10.44, 7.42, 2.03], [14.37, 11.07, 11.03]]}}, "density": {"method": "The volume that VASP's r²SCAN+rVV10 gave after the learned potential's quench.", "known_error": "It was about 4% under the measured density in 32 chalcogenide glasses and films.", "g_per_cm3": 3.49}, "thermal_conductivity": {"method": "Calculated by the harmonic theory of Allen and Feldman, in r²SCAN+rVV10 without spin, by our plane-wave PAW DFT code. That relaxed the cell's atoms again at its volume, to 0.003 eV/Å, and found its force constants by perturbation theory, at 300 eV and Γ. They were interpolated to 4×4×4 wavevectors, with the long-ranged forces of the Born charges. A mode's diffusivity sums its couplings to the others by the heat flux, and we gave that sum's delta function a Gaussian's standard deviation of 0.5 meV, which is four spacings of the lower half of the modes. The modes have Bose–Einstein statistics, and the structure is frozen at every temperature. Anharmonicity, the long free paths of sound waves, any electrons' heat and a film's interfaces are left out.", "known_error": "It usually reads low, and it failed its check on changes. For about 35 chalcogenide glasses and films at room temperature, it gave a median of about 0.75 of the measured value, and 0.6 to 1.15 for eight in ten. Most bulk selenides read about 0.7, as did Ge₂Sb₂Te₅, the best-measured film, while one laboratory's films and two Te-rich glasses mostly read high. It followed the changes among bulk Ge–Ga–Se glasses, but among like tellurides it did worse than assuming none. Other temperatures are unchecked, and many such glasses soften or crystallise below 600 K.", "at_300_k_w_per_m_k": 0.155, "along_x_y_and_z_at_300_k_w_per_m_k": [0.159, 0.16, 0.144], "by_temperature_w_per_m_k": {"100 K": 0.124, "150 K": 0.138, "200 K": 0.146, "250 K": 0.151, "300 K": 0.155, "400 K": 0.158, "500 K": 0.16, "600 K": 0.161}}, "dielectric_response": {"method": "Perturbation theory in r²SCAN+rVV10 by our DFT code, on one shifted k-point, with the ions' part from the harmonic modes at Γ. One soft mode can dominate that part in a cell.", "known_error": "These weren't checked against measurements, and defect levels in a quenched cell's gap can inflate them. In 99 chalcogenide cells the electronic constant was a median 6% above that of a method in VASP, and the static one 9%.", "electronic_dielectric_constant": 5.89, "static_dielectric_constant": 7.72, "mean_born_charges_e": {"Se": -1.23, "Si": 1.84, "Te": -0.92}}, "run_times": ["r²SCAN+rVV10 relaxation, perturbation theory with a field and Allen–Feldman sums in our DFT code (100 atoms): 741 s on 16 vCPUs (AMD EPYC)."]}